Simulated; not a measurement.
{"step": "SiH3F* → SiH3* + F*", "face": "PtSi(011)", "about": "Part of a network of reactions for the thermal atomic layer deposition of PtSi on itself. The slab was cut from the crystal at rev-vdW-DF2's lattice (a = 5.657, b = 3.626, c = 5.967 Å), and is 8.2 Å thick, with its lowest 50% of atoms held and Si outermost. In rev-vdW-DF2 it had the lowest surface energy of 37 endings of 9 low-index faces that aren't polar, each in its smallest cell, at chemical potentials midway between those of the film's equilibria with its two neighbouring solids. In rev-vdW-DF2's tests of this slab with Cl, CO and an adatom, a finer k-mesh than the energies' moved an energy of adsorption by up to 0.02 eV (1.4%), and more held layers by 0.11 eV (9.7%), where the percentages are of those energies' mean size.", "method": "Plane-wave PAW DFT in our DFT code. rev-vdW-DF2 made the structures and vibrations, from starts that learned potentials proposed, and r²SCAN+rVV10, optB88-vdW and RPBE are single points on those structures. optB88-vdW is close kin to rev-vdW-DF2, so their agreement shows little, and RPBE has no dispersion, so it binds large fragments too weakly. A star marks what is adsorbed. Each fragment is alone in its cell on a clean face, where a film that grows is crowded and rough. Energies are electronic, with no zero-point energy unless they say so. The slab is Pt48Si48, with its lowest 48 atoms held, in a cell of 1.58 nm² by 25 Å, with a dipole correction. Its k-mesh is 2×2 shifted for structures and 2×2 shifted for energies, which are extrapolated from a Gaussian smearing of 0.2 eV. Each energy had a search for lower electronic states. rev-vdW-DF2's also tested for a magnet, and the other methods have spin only where it found one. Wavenumbers are with the slab held still, so by the reduced mass the stretch of a bond to one of its atoms is too low, by up to about half where that atom is much the lighter. Reactants and products are each at their lowest found, and apart, from runs that aren't among those timed here. For a metal complex that any cycle doses, a whole silane, H2, O2, O3 and N2O, that is only among the forms in which it lands from the gas. Free molecules and solids were relaxed in rev-vdW-DF2 too, in cells and meshes of their own, and each method has one cutoff for them and the slab. Atoms count as bonded within 1.22 times the sum of their covalent radii plus 0.1 Å, and hollows of different stacking aren't told apart.", "search": "The learned potential PET-MAD began 18 scans and 40 guesses with the bonds half made, and refined the lowest, which it also tried at 24 other places. Another learned potential climbed from 32 copies of the lowest tops. DFT tried 4 of the lowest paths, and a lower one may exist. Moves between sites and conformers are taken to be faster than the step. One calculator jumped between all these structures, which is the likely cause of any warning on its trajectory's energy.", "known_errors": ["Against 15 barriers of small molecules on Ru, Rh, Ir and NiAl, derived from measurements (three are those of functionals that match molecular beams, one of them RPBE), the mean absolute error was 0.41 eV (46% of the mean size) in rev-vdW-DF2, 0.50 (55%) in r²SCAN+rVV10, 0.35 (39%) in optB88-vdW and 0.16 (18%) in RPBE. On average rev-vdW-DF2 put the 7 from the gas 0.56 eV (77%) too low, the 5 splittings on the surface 0.29 eV (31%) too low and the 3 recombinations 0.28 eV (22%) too high. In rev-vdW-DF2, 29 differences between them of over 0.2 eV (0.87 on average) were 58% off, and 86% had the right sign. So rev-vdW-DF2 missed our pass mark (0.2 eV and 25%, with differences under 50% off and 85% right in sign). RPBE met it. Trends between faces are barely tested. No measured case had a halogen, a precursor or a large ligand, or was on Mo or a silicide.", "A random 162 steps were searched again on PET-MAD alone, about three times as hard and from another seed. In rev-vdW-DF2 its top was over 0.1 eV lower (about 14% of a typical barrier) in 24, and that much higher in 11. Only 10 of the lower ones were converged saddles that lead to the products, and those were at most 0.5 eV lower.", "As a test of the program alone, VASP made r²SCAN+rVV10 single points on the same structures for 1099 steps of smaller fragments without spin. Its barriers differed from our DFT code's by a mean 0.004 eV (0.6% of their mean size), and by at most 0.03."], "outcome": "The top is a saddle that was converged on DFT's forces, with a negative curvature along its mode. DFT relaxations from its two sides gave the structures before and after it. Those could stop at 0.05 eV/Å, so either may be a shelf and no true minimum.", "top_above_the_reactants_eV": {"rev-vdW-DF2": 0.56, "r²SCAN+rVV10": 0.49, "optB88-vdW": 0.62, "RPBE": 0.79, "range": "0.30 eV, 49% of their mean size (0.13 eV without RPBE)"}, "top_above_the_free_molecule_eV": {"rev-vdW-DF2": 0.31, "r²SCAN+rVV10": 0.21, "optB88-vdW": 0.31, "RPBE": 0.93, "range": "0.72 eV, 164% of their mean size (0.10 eV without RPBE)", "signs": "agree"}, "reaction_energy_eV": {"rev-vdW-DF2": -1.35, "r²SCAN+rVV10": -1.65, "optB88-vdW": -1.3, "RPBE": -1.37, "range": "0.35 eV, 25% of their mean size (0.35 eV without RPBE)", "signs": "agree"}, "rates": {"about": "By transition-state theory, at kT/h over the highest in free energy of the top and the two sides, with no tunnelling, diffusion or count of equivalent paths. Where two fragments meet, a constant is per site, and is to be multiplied by both coverages. The adsorbate's atoms vibrate harmonically on a rigid slab, with imaginary modes and those under 50 cm⁻¹ raised to that, which understates the entropy of what is loosely bound.", "°C": [200, 300, 400], "forward": {"rev-vdW-DF2_zero_point_change_to_the_top_eV": -0.03, "rev-vdW-DF2_prefactor_over_the_top_at_300_°C_per_s": "2.4e+11", "log10_rate_constant_per_s": {"rev-vdW-DF2": [5.7, 6.7, 7.4], "r²SCAN+rVV10": [6.5, 7.4, 8.0], "optB88-vdW": [5.1, 6.2, 7.0], "RPBE": [3.2, 4.7, 5.7], "range": [3.3, 2.7, 2.3], "range_without_RPBE": [1.4, 1.2, 1.0]}}, "backward": {"rev-vdW-DF2_zero_point_change_to_the_top_eV": -0.01, "rev-vdW-DF2_prefactor_over_the_top_at_300_°C_per_s": "2.9e+12", "log10_rate_constant_per_s": {"rev-vdW-DF2": [-7.8, -4.2, -1.8], "r²SCAN+rVV10": [-10.2, -6.3, -3.5], "optB88-vdW": [-7.9, -4.3, -1.8], "RPBE": [-10.5, -6.5, -3.7], "range": [2.7, 2.3, 1.9], "range_without_RPBE": [2.4, 2.1, 1.7]}}, "from_the_gas": {"about": "Of an ideal gas that is trapped at every collision, and then either leaves or takes this step, on 15 sites a nm².", "collisions_per_site_and_s_at_10_Pa": [11000.0, 10000.0, 9600.0], "log10_chance_per_collision": {"rev-vdW-DF2": [-6.7, -6.0, -5.5], "r²SCAN+rVV10": [-5.7, -5.1, -4.7], "optB88-vdW": [-6.8, -6.0, -5.5], "RPBE": [-13.3, -11.4, -10.1], "range": [7.6, 6.3, 5.4], "range_without_RPBE": [1.1, 0.9, 0.8]}}}, "in_rev-vdW-DF2": {"apart": {"SiH3F*": "no bond to the slab", "F*": "F to 1 Si", "SiH3*": "Si to 1 Si"}, "along_the_path": {"before": {"eV_against_the_top_on_the_structures_mesh": -0.51, "parting_F1–Si2_Å": 1.62, "bonded": "no bond to the slab"}, "top": {"eV_against_the_top_on_the_structures_mesh": 0.0, "parting_F1–Si2_Å": 1.88, "bonded": "F to 1 Si"}, "after": {"eV_against_the_top_on_the_structures_mesh": -1.48, "parting_F1–Si2_Å": 3.1, "bonded": "F to 1 Si; Si to 1 Pt"}}, "at_the_top": {"bonds_to_the_slab_Å": {"F1–Si(s)": [1.81]}, "own_bonds_Å": {"F1–Si2": 1.88, "Si2–H3": 1.49, "Si2–H4": 1.49, "Si2–H5": 1.48}, "bader_charge_e": -0.25, "bader_charges_e": {"F1": -0.92, "Si2": 2.59, "H3": -0.64, "H4": -0.64, "H5": -0.64}, "work_function_eV": {"clean": 5.07, "with_it": 4.75}, "largest_move_of_a_slab_atom_Å": 0.19, "wavenumbers_cm-1": "307i 77 91 117 159 216 345 490 635 818 904 959 2156 2195 2235", "structure_Å": "F1 0.00 0.00 1.56; Si2 0.49 -1.74 2.08; H3 -0.16 -1.49 3.39; H4 0.17 -3.12 1.64; H5 1.95 -1.48 2.02; Si(s) -0.23 0.41 -0.19"}}, "notes": ["SiH3F* is taken as it lands from the gas, with no full bond from its Si to the slab. A form with one may be much lower, and may be the one in which it lands on another face.", "In RPBE the reactant lies above the free molecule at this structure, so that method's rates here mean little."], "run_times": ["a search for a fragment's poses with the learned potential PET-MAD (101 atoms): 190 s on 16 vCPUs (AMD EPYC).", "a search for a step's saddles with the learned potential PET-MAD (101 atoms): 1,221 s on 16 vCPUs (AMD EPYC).", "rev-vdW-DF2 search for a saddle and its ends in our DFT code, with the learned potential PET-MAD choosing the steps, 2 runs (101 atoms): 730 to 936 s each on 16 vCPUs (AMD EPYC).", "rev-vdW-DF2 relaxation of a slab in our DFT code (96 atoms): 43 s on 16 vCPUs (AMD EPYC).", "rev-vdW-DF2 single point on a slab in our DFT code, with a search for lower electronic states, 3 runs (96 to 101 atoms): 25 to 378 s each on 16 vCPUs (AMD EPYC).", "r²SCAN+rVV10 single point on a slab in our DFT code, with a search for lower electronic states, 2 runs (96 to 101 atoms): 137 to 254 s each on 16 vCPUs (AMD EPYC, Intel Xeon).", "optB88-vdW single point on a slab in our DFT code, with a search for lower electronic states, 2 runs (96 to 101 atoms): 42 to 110 s each on 16 vCPUs (AMD EPYC, Intel Xeon).", "RPBE single point on a slab in our DFT code, with a search for lower electronic states, 2 runs (96 to 101 atoms): 25 to 31 s each on 16 vCPUs (AMD EPYC).", "searches for saddles and their ends with a learned potential, and not DFT (101 atoms): 7 s on one shared H100.", "rev-vdW-DF2 force constants of an adsorbate by finite differences in our DFT code (101 atoms): 536 s on 16 vCPUs (AMD EPYC)."]}